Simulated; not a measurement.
{"formula": "VW8", "space_group": "I4/mmm", "property": "relaxed structure and formation energy", "method": {"name": "r²SCAN", "program": "dft", "known_error": "On alloys and other crystals with few anions or none in our tests, it missed measured formation enthalpies by 0.05 eV per atom and volumes by 1.5% on average. Its competing phases and elements may have used one too. Put on one zero, their energies agreed within 0.13 meV per atom in nine of ten, but about one magnetic run in fifty ended in another state."}, "notes": ["A learned potential took the relaxation's first steps, and DFT finished it. No distortion of lower symmetry was looked for, except any that an order of spins or orbitals brings, so the crystal may be unstable against one.", "The values with spin–orbit coupling rest on a further run, with no atom moved. All the others leave it out.", "The hull is built from a list of measured and predicted phases of these elements, in the same method. Most of those were relaxed by a learned potential and then loosely by DFT, which in a few left the potential's cell as it was.", "In our tests the cohesive energies of 22 transition metals missed by 0.4 eV per atom on average, and a compound carries its elements' errors in proportion.", "The states at the Fermi level are averaged over about 0.1 eV.", "A label such as W1 counts that element's sites, in the structure's order.", "The formation energy is relative to bcc V and bcc W.", "Our list of phases has no other structure of this formula, so none was compared."], "structure": {"cell": {"a": 9.447, "c": 3.151}, "sites": [["V", "2a", 0, 0, 0], ["W", "8h", 0.3347, 0.3347, 0], ["W", "8i", 0.3321, 0, 0]], "relaxed_in": "r²SCAN", "before_relaxation": {"source": "a calculated one from the Open Quantum Materials Database", "space_group": "I4/mmm", "cell": {"a": 9.487, "c": 3.163}, "sites": [["V", "2a", 0, 0, 0], ["W", "8h", 0.3349, 0.3349, 0], ["W", "8i", 0.332, 0, 0]]}}, "values": {"formation_energy_eV_per_atom": -0.046, "energy_above_hull_meV_per_atom": 4, "cohesive_energy_eV_per_atom": 7.65, "band_gap_eV": 0.0, "states_at_fermi_level_per_eV_per_atom": 0.35, "unenhanced_sommerfeld_coefficient_mJ_per_K2_per_mol_of_atoms": 0.82, "density_g_per_cm3": 17.97, "volume_Å3_per_atom": 15.62, "magnetic_order": "none", "formation_energy_with_spin_orbit_eV_per_atom": -0.042, "band_gap_with_spin_orbit_eV": 0.0, "states_at_fermi_level_with_spin_orbit_per_eV_per_atom": 0.34, "dimensions_of_bonding": 3, "is_polar": false, "nearest_neighbours_Å": {"V–W": 2.71, "W–W": 2.72}, "neighbours": {"V": "12 W (8 at 2.71 and 4 at 3.14 Å) and 2 V at 3.15 Å", "W1": "2 V at 2.71 Å and 12 W (6 at 2.72 to 2.76 and 6 at 3.12 to 3.16 Å)", "W2": "13 W (8 at 2.72 to 2.74 and 5 at 3.15 to 3.17 Å) and 1 V at 3.14 Å"}, "lowest_mixture_of_other_formulas": [{"formula": "VW7", "space_group": "P4/mmm", "share_of_atoms": 0.889, "formation_energy_eV_per_atom": -0.056, "structure_is_from": "OQMD"}, {"formula": "W", "share_of_atoms": 0.111}], "energy_above_that_mixture_meV_per_atom": 4}, "notes_on_the_results": {"notes": ["The relaxed crystal is itself among the listed phases, one from OQMD.", "No lower state came from starting with parallel or opposed spins."]}, "run_times": {"relaxation_and_ground_state": ["The learned potential PET-OMat, first guess at the structure, which DFT may not use (9 atoms): 8 s on 4 vCPUs (AMD EPYC).", "r²SCAN single point, 7 runs (9 atoms): from 8 s (375 k-points, light settings) to 18 s (375 k-points, spin-polarised, light settings) on 4 vCPUs (AMD EPYC), summing to 93 s.", "r²SCAN single point, 3 runs (18 atoms, 160 k-points, spin-polarised, light settings): 18 to 20 s each on 16 vCPUs, summing to 58 s.", "r²SCAN relaxation, 2 runs (9 atoms, 5 steps): 9 s (375 k-points) and 11 s (648 k-points) on 16 vCPUs (AMD EPYC).", "r²SCAN single point with band energies (9 atoms, 375 k-points, bands at 159 k-points): 9 s on 16 vCPUs (AMD EPYC).", "r²SCAN single point with density of states (9 atoms, 135 k-points, 1,080-point k-mesh for the density of states): 13 s on 4 vCPUs (AMD EPYC).", "r²SCAN+SOC single point with density of states (9 atoms, 135 k-points, 1,080-point k-mesh for the density of states): 16 s on 16 vCPUs (AMD EPYC).", "Together these used 35 vCPU-minutes."]}}